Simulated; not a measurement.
{"formula": "SrPb2NpO6", "space_group": "R3", "property": "Bader charges", "method": {"name": "r²SCAN+U (U = 1 eV on Np), with Bader's analysis of the density", "program": "our DFT code", "known_error": "In our tests on over 100 crystals, our DFT code's and VASP's mean charges of an element differed by 0.01 e in the median, and by about 0.3 e at most, in perchlorates, where our DFT code's match a calculation with all the electrons."}, "notes": ["A Bader charge is not an oxidation state: in a salt it's usually smaller, and in an alloy it also counts how the atoms share the space.", "Our own script averages the atoms' charges, and gives any maximum of the density on a bond between two like atoms of a non-metal or metalloid to those atoms.", "The values leave out spin–orbit coupling.", "The remaining notes are on the crystal's structure and ground state.", "The ground state's moments on neptunium are the spins alone, without the orbital moments that spin–orbit coupling brings. The real moments on neptunium, and their order, may be quite different, or they may vanish.", "With spin–orbit coupling a gap in r²SCAN+U is usually too narrow, so it needn't be nearer the real one than the gap without.", "r²SCAN+U can choose the wrong magnetic order, or give one to a crystal that really has none."], "caution": "The crystal's structure or ground state is in some doubt; see the notes after the results.", "structure": {"cell": {"a": 6.158, "c": 15.259}, "sites": [["Sr", "3a", 0, 0, 0], ["Pb", "3a", 0, 0, 0.2238], ["Pb", "3a", 0, 0, 0.7303], ["Np", "3a", 0, 0, 0.5101], ["O", "9b", 0.0342, 0.758, 0.5961], ["O", "9b", 0.0777, 0.3468, 0.108]], "relaxed_in": "r²SCAN+U (U = 1 eV on Np)", "starting_structure": "a calculated one from the Alexandria database"}, "values": {"mean_charges_e": {"Sr": 1.63, "Pb": 1.38, "Np": 2.79, "O": -1.2}, "mean_basin_volumes_Å3": {"Sr": 16.6, "Pb": 22.8, "Np": 14.2, "O": 15.1}}, "ground_state": {"method": "r²SCAN+U", "program": "our DFT code", "energy_above_hull_meV_per_atom": 84, "magnetic_order": "ferromagnetic", "kind_of_order_is_decided_in_this_method": false}, "notes_on_the_results": {"notes": ["The remaining notes are on the crystal's structure and ground state.", "The magnetic order is undecided, since the lowest states are too close to rank with confidence."]}, "run_times": {"this_property": ["Our DFT code, r²SCAN+U single point with Bader charges (10 atoms, 6×6×6 k-mesh, spin-polarised): 6.2 min on 4 vCPUs (Intel Xeon)."]}}